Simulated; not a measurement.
{"formula": "Ba2SrSbO6", "space_group": "Fm-3m", "property": "plasma frequency and Fermi velocity", "method": {"name": "r²SCAN", "program": "The DFT code and BoltzTraP2 26.3.1", "known_error": "In our tests on 28 metals, its plasma frequencies missed the measured ones by 13% in the median and were mostly too high, most of all in the magnets Fe and FeSn, at 1.7 and 2.6 times the measured."}, "notes": ["BoltzTraP2 interpolated the bands from 286 irreducible k-points. The sums over the Fermi surface are at 300 K, without spin–orbit coupling. The plasma frequency is Drude's, unscreened. All electrons are taken to have one mean free path λ, which isn't calculated. Correlations that make electrons heavier are left out.", "These are the figures of the magnetic order that is given, and can change much with that order.", "The remaining notes are on the crystal's structure and ground state.", "r²SCAN can give a metal moments that are too large, or that the real one lacks, and can choose the wrong order."], "caution": "The crystal's structure or ground state is in some doubt; see the notes after the results.", "structure": {"cell": {"a": 8.698}, "sites": [["Ba", "8c", 0.25, 0.25, 0.25], ["Sr", "4a", 0, 0, 0], ["Sb", "4b", 0.5, 0.5, 0.5], ["O", "24e", 0.2731, 0, 0]], "relaxed_in": "r²SCAN", "starting_structure": "a calculated one from the Open Quantum Materials Database"}, "values": {"plasma_frequency_eV": 1.44, "rms_fermi_velocity_1e5_m_per_s": 1.5, "resistivity_times_mean_free_path_1e-16_ohm_m2": 38.0, "spin_polarisation_of_current_percent": -100}, "ground_state": {"method": "r²SCAN", "program": "dft", "energy_above_hull_meV_per_atom": 61, "magnetic_order": "ferromagnetic"}, "notes_on_the_results": {"notes": ["The mean plasma frequency is 0.01 eV for the majority spin and 1.44 eV for the minority spin, which add in squares. In these sums the two spins have 0.00 and 0.58 states per eV and atom. With one relaxation time, the current's spin polarisation is 100%, in favour of the minority spin.", "The remaining notes are on the crystal's structure and ground state.", "The crystal's carriers and moments are those of holes in its anions' p bands. A functional without exact exchange spreads such holes too far, and so can a hybrid on the same symmetric structure. A real crystal would probably trap them, on single anions or in bonds between two, and not be a magnetic metal."]}, "run_times": {"this_property": ["r²SCAN single point with band energies (10 atoms, 8×8×8 k-mesh, bands at 22 k-points, spin-polarised): 25 s on 4 vCPUs (Intel Xeon).", "r²SCAN single point with band energies, 6 runs (10 atoms, 8×8×8 k-mesh, spin-polarised): from 9 s (bands at 286 k-points) to 26 s (bands at 120 k-points) on 16 vCPUs, summing to 88 s.", "BoltzTraP2, band interpolation and Boltzmann transport, 4 runs (10 atoms, 9 bands): from 5 s (286 irreducible k-points) to 8 s (22 irreducible k-points) on 4 vCPUs (AMD EPYC), summing to 27 s.", "Together these used 27 vCPU-minutes."]}}